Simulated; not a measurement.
{"formula": "KPuF4", "space_group": "P4/mmm", "property": "magnetic ground state among collinear orders", "method": {"name": "r²SCAN+U (U = 1 eV on Pu)", "program": "dft", "known_error": "Our tests don't give its error for the magnetic order of a compound of Np or Pu, and it can choose the wrong order, or give one to a crystal that really has none."}, "notes": ["The moments are spins alone, and a site's is that within a sphere whose radius is about 0.4 of its atom's shortest bond.", "The values with spin–orbit coupling rest on a further run, with no atom moved and the spins started along c. All the others leave it out. A small change in an actinide's spin doesn't show that the coupling matters little.", "The moments on plutonium are the spins alone, without the orbital moment, which opposes the spin and is usually as large or larger. The real moments on plutonium, and their order, may be quite different, or they may vanish. With five 5f electrons plutonium's real moment is about 1 μB at most, and with six it is zero, so a larger spin here doesn't mean a larger real moment.", "With spin–orbit coupling a gap in r²SCAN+U is usually too narrow, so it needn't be nearer the real one than the gap without."], "caution": "Some of these results are doubtful; see the notes after them.", "values": {"magnetic_order": "antiferromagnetic", "kind_of_order_is_decided_in_this_method": true, "net_moment_μB_per_formula_unit": 0.0, "site_moments_μB": {"Pu": [4.47, -4.47]}, "with_spin_orbit": {"sizes_of_spin_moments_μB": {"Pu": 4.32}}, "without_it_on_the_same_k_points": {"sizes_of_spin_moments_μB": {"Pu": 4.47}}, "list_of_orders": [{"order": "the ground state's order (spins opposed in all of the Pu–Pu pairs at 4.00 Å, all at 4.03 Å and none at 6.17 Å)", "energy_meV_per_magnetic_atom": -2.1}, {"order": "spins opposed in all of the Pu–Pu pairs at 4.00 Å, all at 4.03 Å and all at 6.17 Å", "energy_meV_per_magnetic_atom": -2.0}, {"order": "spins opposed in none of the Pu–Pu pairs at 4.00 Å, all at 4.03 Å and none at 6.17 Å", "energy_meV_per_magnetic_atom": -1.4}, {"order": "spins opposed in none of the Pu–Pu pairs at 4.00 Å, all at 4.03 Å and all at 6.17 Å", "energy_meV_per_magnetic_atom": -1.4}, {"order": "parallel spins", "energy_meV_per_magnetic_atom": 0}]}, "structure": {"cell": {"a": 4.015, "c": 6.171}, "sites": [["K", "1a", 0, 0, 0], ["Pu", "1d", 0.5, 0.5, 0.5], ["F", "4i", 0, 0.5, 0.2862]], "relaxed_in": "r²SCAN+U (U = 1 eV on Pu)", "starting_structure": "a calculated one, made by putting other elements into a structure from the Materials Project or the Crystallography Open Database and relaxing it with the learned potential PET-OMat"}, "ground_state": {"method": "r²SCAN+U", "program": "dft", "energy_above_hull_meV_per_atom": 0}, "notes_on_the_results": {"notes": ["By their coarse meshes of k-points, the list's energies can be several meV off.", "Spins are opposed in all of the Pu–Pu pairs at 4.01 Å and in none at 5.68 Å. The spins form alternating (110) layers, 2.8 Å apart.", "This is the lowest state found from eight collinear starts. The list's distances and energies, per Pu, are from rougher runs with fewer k-points, on the structure relaxed from parallel spins. With the two compared states relaxed and with the full k-points, this state lies 2.1 meV per Pu below parallel spins. The list leaves out further states, from −0.7 up.", "An order of the f orbitals strains the crystal by up to 1.2% and shifts atoms by up to 0.05 Å, which is averaged out in the structure that is given. Before that averaging, Pu has 8 F (2 at 2.37, 4 at 2.41 and 2 at 2.43 Å).", "The electrons with a U may settle in several states, and this is the lowest that a search found in this cell. The orbitals with a U have less symmetry than the starting structure, and the atoms were free to follow. An order of f orbitals can distort a crystal far more here than it really does. A run that starts from free atoms' orbitals, with high parallel spins, ends instead in a metal. That lies 68 meV per atom above the lowest state that a search of the orbitals finds, with both on a starting guess that a learned potential had relaxed and DFT hadn't."]}}